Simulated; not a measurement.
{"reaction": "NH2I → NH2 + I", "what": "Loss of I from iodoamine as a radical, in the gas", "about": "Each species is calculated as one uncharged molecule in vacuum, in its lowest form found, whatever its form in a real solid, liquid or vapour. Molecules are chosen to fill series, and some have never been made.", "series": ["Loss of I from MH2I as a radical, in the gas", "Loss of X from NH2X as a radical, in the gas", "Loss of I from NIₙH₃₋ₙ as a radical, in the gas"], "method": {"program": "The DFT code, in Gaussian basis sets, with all electrons and scalar relativity (X2C).", "structures": "Shapes, conformers and spins were searched with the learned potential OrbMol-v2. The lowest few of each spin were then relaxed in PBE0-D3(BJ), which also gave the harmonic vibrations. That used x2c-TZVPPall on C and H, and the energies' basis on other atoms.", "energies": "Single points on those structures, each with a search for lower electronic states, in x2c-TZVPPall (quadruple zeta from K on) with added diffuse functions, and with no counterpoise correction. Open shells are unrestricted, and so is a singlet where that lowers it. Each species has the spin that is lowest in ωB97M-V, which is the main method. ωB97M(2) is a double hybrid.", "CCSD(T)": "On restricted Hartree–Fock orbitals, in x2c-TZVPPall, plus MP2's change on going to x2c-QZVPPall with added diffuse functions. Hf to Hg instead have cc-pwCVTZ-PP and cc-pwCVQZ-PP, with core potentials. The valence is correlated, with any shells just under it, and the rest is frozen. It isn't extrapolated to a complete basis.", "thermal_terms": "An ideal gas at 1 bar, of rigid rotors with PBE0-D3(BJ)'s unscaled harmonic vibrations. The entropy of modes under about 100 cm⁻¹ is damped by Grimme's formula. Only one conformer counts, so entropies and free energies of floppy molecules are rough. All the methods share these terms, and the spin–orbit shift.", "charges_and_bond_orders": "Intrinsic charges and spin populations come from the DFT code's own form of intrinsic atomic orbitals, and bond orders are Wiberg–Mayer indices in similar orbitals.", "spin_orbit_coupling": "Its shift is that of self-consistent two-component PBE0, in a triple-zeta basis with spin–orbit core potentials on heavy atoms. A light degenerate radical has its first-order lowering instead, and a free F, Cl or Br atom has its hydride's shift plus that lowering (an atom's from the DFT code's built-in PBE atom)."}, "check_against_measurements": "This reaction counts as unchecked, as the check had too few cases like it. On 36 measured main-group bond enthalpies (nearly all to H, halogens or alkyls, and none of them to Ga or In), ωB97M-V is off by a mean of 10 kJ/mol (3.1%), and passes the marks that were set beforehand.", "check_of_the_search": "Of 139 random reactions that were searched again, with 2.5 times the effort and other random starts, 0 of 263 species and 2 of 32 saddles came out over 4 kJ/mol lower. The largest fall in a barrier was 41 kJ/mol (13%). The reaction enthalpies moved by a mean of 0.1 kJ/mol (0.04%). That leaves out 1 whose repeat hadn't ended.", "products_less_reactants": {"enthalpy_at_298_K_kJ_per_mol": {"ωB97M-V": 173.7, "PBE0-D3(BJ)": 178.1, "r²SCAN-D4": 168.6, "ωB97M(2)": 183.4, "CCSD(T)": 178.7}, "agreement": "The 5 values agree on its sign. They span 15 kJ/mol, or 9% of ωB97M-V's.", "its_parts_kJ_per_mol": {"ωB97M-V electronic energy": 214.4, "spin–orbit shift": -29.5, "PBE0-D3(BJ) zero-point energy": -16.7, "heating to 298 K": 5.5}, "PBE0-D3(BJ)_entropy_at_298_K_J_per_mol_K": 116, "ωB97M-V_Gibbs_energy_at_1_bar_kJ_per_mol": {"298 K": 139, "500 K": 115, "700 K": 91}, "D3(BJ)_dispersion's_part_of_PBE0's_value_kJ_per_mol": 3.8}, "the_broken_bond_in_PBE0-D3(BJ)": {"ligand": "I", "distances_Å": {"N–I": 2.058}, "bond_order": 0.98, "relaxed_force_constant_N_per_m": 242, "ligand's_intrinsic_charge_e": 0.17, "ligand's_Bader_charge_e": 0.24, "electronic_energy_to_part_the_unrelaxed_fragments_kJ_per_mol": 219, "their_relaxation_afterwards_kJ_per_mol": {"the rest": -1, "the ligand": 0}}, "ceilings_on_the_rate": {"method": "A rough ceiling, as no path was searched: the equilibrium constant, times the rate at which the two products would rejoin if every collision of hard spheres 5 Å across did so, and at most kT/h. A barrier to rejoining, a change of spin or the need to line up makes the real rate lower, perhaps by powers of ten. It's the forward rate alone, in the high-pressure limit, so a small molecule at a reactor's pressure can be far slower, and a surface far faster. The rates aren't checked against measurements, and an error of 10 kJ/mol changes one 8-fold at 300 °C. The methods share their entropies, whose error can be tenfold too, and isn't in the spread.", "200 °C": {"log10_of_the_rate_per_s": {"ωB97M-V": -3.1, "PBE0-D3(BJ)": -3.5, "r²SCAN-D4": -2.5, "ωB97M(2)": -4.1, "CCSD(T)": -3.6}, "spread_across_methods_in_powers_of_ten": 1.6, "in_ωB97M-V": {"set_by": "the products' parting", "ΔH_kJ_per_mol": 175, "log10_of_the_prefactor_of_exp(−ΔH/RT)_per_s": 16.3}}, "300 °C": {"log10_of_the_rate_per_s": {"ωB97M-V": 0.3, "PBE0-D3(BJ)": -0.1, "r²SCAN-D4": 0.7, "ωB97M(2)": -0.6, "CCSD(T)": -0.2}, "spread_across_methods_in_powers_of_ten": 1.4, "in_ωB97M-V": {"set_by": "the products' parting", "ΔH_kJ_per_mol": 176, "log10_of_the_prefactor_of_exp(−ΔH/RT)_per_s": 16.3}}, "400 °C": {"log10_of_the_rate_per_s": {"ωB97M-V": 2.6, "PBE0-D3(BJ)": 2.3, "r²SCAN-D4": 3.0, "ωB97M(2)": 1.9, "CCSD(T)": 2.2}, "spread_across_methods_in_powers_of_ten": 1.1, "in_ωB97M-V": {"set_by": "the products' parting", "ΔH_kJ_per_mol": 176, "log10_of_the_prefactor_of_exp(−ΔH/RT)_per_s": 16.3}}}, "species": [{"species": "NH2I", "name": "iodoamine", "formula": "H2IN", "spin": "singlet", "starts_relaxed": {"by the learned potential": 16, "by DFT, until clearly higher": 3}, "in_PBE0-D3(BJ)": {"bonds_to_the_centre": [{"ligand": "H", "count": 2, "distances_Å": {"N–H": 1.016}, "bond_order": 0.89, "relaxed_force_constant_N_per_m": 686, "ligand's_intrinsic_charge_e": 0.32}, {"ligand": "I", "count": 1, "distances_Å": {"N–I": 2.058}, "bond_order": 0.98, "relaxed_force_constant_N_per_m": 242, "ligand's_intrinsic_charge_e": 0.17}], "angles_degrees": {"H–N–H": [106], "H–N–I": [105]}, "centre's_charge_e": {"intrinsic": -0.82, "Bader": -1.01}, "dipole_moment_D": 1.54, "highest_filled_level_eV": -6.97, "orbital_gap_eV": 5.06, "zero_point_energy_kJ_per_mol": 67.1, "entropy_at_298_K_J_per_mol_K": 259, "strongest_harmonic_infrared_bands_[cm⁻¹,km/mol]": [[560, 8], [944, 47], [1571, 20], [3499, 23], [3595, 22]], "atoms_Å": "N 0.000 0.000 0.000; H -0.068 0.651 0.776; H -0.250 -0.907 0.384; I -1.576 0.494 -1.227"}}, {"species": "NH2", "name": "nitrogen dihydride", "formula": "H2N", "spin": "doublet", "⟨S²⟩_in_ωB97M-V": 0.753, "starts_relaxed": {"by the learned potential": 8, "by DFT, until clearly higher": 3}, "in_PBE0-D3(BJ)": {"bonds_to_the_centre": [{"ligand": "H", "count": 2, "distances_Å": {"N–H": 1.026}, "bond_order": 0.9, "relaxed_force_constant_N_per_m": 651, "ligand's_intrinsic_charge_e": 0.31}], "angles_degrees": {"H–N–H": [103]}, "centre's_charge_e": {"intrinsic": -0.61, "Bader": -0.68}, "centre's_intrinsic_spin_population": 1.05, "dipole_moment_D": 1.78, "highest_filled_level_eV": -8.77, "orbital_gap_eV": 5.95, "zero_point_energy_kJ_per_mol": 50.4, "entropy_at_298_K_J_per_mol_K": 195, "strongest_harmonic_infrared_bands_[cm⁻¹,km/mol]": [[1532, 30], [3400, 10]], "atoms_Å": "N 0.000 0.000 0.000; H -0.772 -0.416 -0.532; H -0.395 0.889 0.326"}}, {"species": "I", "name": "iodine atom", "formula": "I", "smiles": "[I]", "spin": "doublet", "⟨S²⟩_in_ωB97M-V": 0.753}], "run_times": ["search over shapes, conformers and spins, with the learned potential OrbMol-v2, 2 runs (3 to 4 atoms): 13 to 14 s each on 4 vCPUs (AMD EPYC).", "PBE0-D3(BJ) relaxations and vibrations, in the DFT code, 3 runs (1 to 4 atoms): 6 to 75 s each on 4 vCPUs (AMD EPYC).", "single points in four functionals, with PBE0's charges and bond orders, in the DFT code, 3 runs (1 to 4 atoms): 7 to 41 s each on 4 vCPUs (AMD EPYC).", "PBE0 single points without and with spin–orbit coupling, in the DFT code, 3 runs (1 to 4 atoms): 4 to 12 s each on 4 vCPUs (AMD EPYC).", "CCSD(T) in a triple-zeta basis, and MP2 in a quadruple-zeta one, in the DFT code, 3 runs (1 to 4 atoms): 4 to 11 s each on 4 vCPUs (AMD EPYC).", "PBE0-D3(BJ) single points of the two unrelaxed fragments, in the DFT code (3 atoms): 6 s on 4 vCPUs (AMD EPYC)."]}